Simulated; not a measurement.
{"formula": "Sr2FeTcO6", "space_group": "I4/m", "property": "band gap", "method": {"name": "HSE06, without phonons or spin–orbit coupling", "program": "dft", "known_error": "In our tests HSE06 and r²SCAN disagreed on which magnets are half-metals, as on Co₂MnSi and Co₂FeSi, and we have no test of one spin's gap against measurement."}, "notes": ["HSE06 exaggerates a metal's splitting of the spins, and can make a half-metal of one that really has no such gap, or no moments.", "The calculation keeps the crystal's symmetry, so it could miss a gap that needs orbitals or charges to order, or atoms to pair.", "Spin–orbit coupling, which is left out, can open a gap in a partly filled 4d or 5d shell.", "An atomic sphere holds only a third to three quarters of a 4d or 5d ion's spin.", "The remaining notes are on the crystal's structure and ground state.", "r²SCAN+U can choose the wrong magnetic order, or give one to a crystal that really has none."], "caution": "Some of these results are doubtful; see the notes after them.", "structure": {"cell": {"a": 5.535, "c": 7.921}, "sites": [["Sr", "4d", 0, 0.5, 0.25], ["Fe", "2a", 0, 0, 0], ["Tc", "2b", 0, 0, 0.5], ["O", "4e", 0, 0, 0.2539], ["O", "8h", 0.2233, 0.2845, 0]], "relaxed_in": "r²SCAN+U (U = 2.5 eV on Fe)", "starting_structure": "a guess, made by putting other elements into another crystal's structure, and relaxing or resizing it with learned potentials"}, "values": {"band_gap_eV": 0.0, "gap_of_one_spin_eV": 2.76, "sizes_of_the_largest_moments_within_atomic_spheres_μB": {"Fe": 4.01, "Tc": 1.04}}, "ground_state": {"method": "r²SCAN+U", "program": "dft", "energy_above_hull_meV_per_atom": 0, "band_gap_eV": 0.0, "magnetic_order": "ferrimagnetic"}, "notes_on_the_results": {"notes": ["Those differ slightly, which adds to the error of any difference between the runs, and can by itself fail a check.", "It is a half-metal in HSE06: the majority spin has a gap of 2.76 eV, with the Fermi level about 1.2 eV above the gap's lower edge.", "In r²SCAN+U it is a half-metal too.", "The remaining notes are on the crystal's structure and ground state.", "The Tc ions lie on a symmetry axis and, by a rough count from the net moment, may have their d level partly filled. Uniform strains that split it led to no clearly lower state, but no run started from a Jahn–Teller distortion that alternates from ion to ion. So r²SCAN+U could have missed a gap that needs such a distortion, or an order of the orbitals or charges.", "The crystal comes out as a metal with its U, which suits insulators: a U favours moments, and an order of charges or orbitals that would open a gap can be missed."]}, "run_times": {"this_property": ["HSE06 single point with band energies, 2 runs (10 atoms, 5×5×5 k-mesh, bands at 5 k-points, spin-polarised): 68 s to 2.0 min each on 16 vCPUs (Intel Xeon).", "PBEsol+U single point, 3 runs (10 atoms, 3×3×3 k-mesh, spin-polarised): 6 to 32 s each on 4 vCPUs (Intel Xeon), summing to 46 s.", "PBEsol+U search for the lowest filling of the orbitals (10 atoms, 3×3×3 k-mesh, spin-polarised, light settings): 68 s on 4 vCPUs (Intel Xeon).", "PBEsol+U single point (10 atoms, 3×3×3 k-mesh, spin-polarised): 23 s on 4 vCPUs (Intel Xeon).", "Together these used 59 vCPU-minutes."]}}